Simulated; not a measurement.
{"formula": "LiSrGaP2", "space_group": "C2/m", "property": "orbital make-up of the electronic states", "method": {"name": "r²SCAN, with Löwdin's projections of the states", "program": "our DFT code", "known_error": "In our tests on 61 crystals, our DFT code and VASP agreed within 0.05 eV on a centre and 1 point on a share nine times in ten, but another choice of orbitals often changes a share by 10 to 60% of itself, and typically moves a centre by 0.1 eV, or by 0.3 for an early metal's d and 0.7 for a metal's p."}, "notes": ["Our DFT code projects the states on free atoms' orbitals, made orthogonal by Löwdin's method, and our own script averages over energy, so counts and shares are approximate.", "A shell's centre is the mean energy of the middle 80% of its filled states, over all its element's atoms, and its marks are the means around their 10% and 90% points. Its count includes its share of the bonds, so a formally empty shell has one too.", "Energies are from the valence-band top, and states are counted down to −17 eV. A shell may have gaps between its marks, so its centre is a mean and needn't be a level. Weight in a distant band can pull a mark far out, and the centre too.", "The shares of the highest filled and the lowest empty state are means over any states that are degenerate with them. Those within 0.3 eV can differ, since a flatter band nearby can outweigh that state.", "The rest of the states lies in shells that aren't named, such as most elements' outer s, or in no orbital, as between the atoms. Most metals' empty p shells aren't projected on, so their neighbours' counts and shares take in part of that weight.", "The empty d shell of Sr is projected on for the shares, and not for the counts.", "The d shell of Sr is wide enough to take in part of the neighbours' states, so its weight in the filled states can be too high."], "values": {"filled_shells": {"Ga 4s": {"electrons_per_atom": 1.0, "centre_eV": -7.32, "lower_mark_eV": -11.4, "upper_mark_eV": -4.6}, "Ga 4p": {"electrons_per_atom": 2.0, "centre_eV": null, "lower_mark_eV": null, "upper_mark_eV": -1.9}, "P 3p": {"electrons_per_atom": 4.4, "centre_eV": -2.16, "lower_mark_eV": -4.8, "upper_mark_eV": -0.7}}, "shares_within_0.3_eV_of_the_valence_band_top_percent": {"P 3p": 91, "Sr 4d": 5, "Ga 4p": 1, "the rest": 3}, "shares_within_0.3_eV_of_the_conduction_band_bottom_percent": {"Sr 4d": 28, "Ga 4s": 17, "P 3p": 17, "Ga 4p": 17, "the rest": 22}, "shares_of_the_highest_filled_state_percent": {"P 3p": 97, "Sr 4d": 1, "the rest": 2}, "shares_of_the_lowest_empty_state_percent": {"Sr 4d": 28, "P 3p": 18, "Ga 4p": 17, "Ga 4s": 17, "the rest": 20}}, "structure": {"cell": {"a": 13.013, "b": 4.015, "c": 9.755, "beta": 124.55}, "sites": [["Li", "4i", 0.1483, 0, 0.4273], ["Sr", "4i", 0.3106, 0, 0.8564], ["Ga", "4i", 0.4638, 0, 0.3161], ["P", "4i", 0.0612, 0, 0.8464], ["P", "4i", 0.3362, 0, 0.419]], "relaxed_in": "r²SCAN", "starting_structure": "a calculated one from the Alexandria database"}, "ground_state": {"method": "r²SCAN", "program": "our DFT code", "energy_above_hull_meV_per_atom": 59, "magnetic_order": "none"}, "notes_on_the_results": {"notes": ["Part of Ga 4p lies far down, among the s bands, which pull its lower mark down to −10.1 eV, and can pull its centre too, which comes out at −4.95 eV, so neither is given as a value.", "The remaining notes are on the crystal's structure and ground state.", "The crystal lies 59 meV per atom above another structure of this formula, one from our own calculations in space group P2_1/c.", "At its size, the gap in r²SCAN is typically 20 to 40% too narrow, by our tests, and can be under half the real one."]}, "run_times": {"this_property": ["Our DFT code, r²SCAN single point with density of states, 2 runs (10 atoms, 7×7×7 k-mesh, 15×15×15 k-mesh for the density of states): 68 s to 1.7 min each on 16 vCPUs (Intel Xeon).", "Of these, the runs added for the analysis of the shells (methods run: r²SCAN) used 18 vCPU-minutes.", "Of these, the runs added for the analysis of the band edges (methods run: r²SCAN) used 27 vCPU-minutes.", "A calculation may also rest on runs that weren't added for it."]}}